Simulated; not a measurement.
{"film": "amorphous In–Zn oxide (In:Zn = 5:1)", "defect": "one added H", "series": "Added H atoms in amorphous In–Zn oxide (In:Zn = 5:1), from site to site", "method": "Plane-wave PAW DFT in our DFT code, at the one k-point (¼, ¼, ¼) and at the film's own fixed lattice. r²SCAN found the structures, with the middle of a smooth cutoff at 330 eV in the searches and then at 540 eV. HSE06, DD-PBE0 and HISS are single points at those structures, at 510 eV. DD-PBE0 has 1/ε∞ = 0.244 of exact exchange, by the film's calculated ε∞, and HISS is a double range-separated hybrid. An even number of electrons was relaxed without spin, and then tested for a lower magnetic state in r²SCAN, but in the hybrids only at saddles with a narrow gap. \"HSE06, relaxed\" is no single point, but has each structure converged again in HSE06. At each charge DFT relaxed starting structures about the site, and for a full shell that stayed there a learned potential proposed more. The lowest form at the site was taken, which needn't be the lowest in the cell. Where hops were searched, it then settled, step by step, into any lower minimum that it reaches with its electrons kept, either over less than 0.2 eV or, if that minimum is no hop away, by a way no higher than its lowest hop. Values are for the settled form unless they say otherwise. H was searched throughout one sphere, of radius 3.5 Å about an O, so its forms lie at different places. At +1 it's a hydroxyl. At −1 it was searched as H⁻ on metal, and separately as a hydroxyl beside two electrons that metals trap within 4.2 Å of the H, and a level takes the lower of those in each method unless it says otherwise. That second search mostly began by drawing two metals together as the O between them made way. It had no learned potential, hops or settling, so how fast its form arises is unknown, and charge 0 wasn't started from it. A hop moves an O or H by over 1.5 Å to another site, or changes what an H is bonded to. It keeps any trapped electrons at every minimum and saddle on its way, and in r²SCAN has a barrier back of at least 0.15 eV. Its barrier is r²SCAN's highest saddle over the start, with no zero-point energy or correction for images. Where it has several, those within 0.1 eV of that one were tested too, and some lower ones, as where its prefactor is large. Its rate adds the waiting time over any of them that lengthens the wait by a quarter or more in some method. An untested one may still be the slowest. A rate is along that one way, and counts no time in any minimum but the start. A hop's end may fall further. A single hop may be undone, so these aren't the activation energies of diffusion. Climbing-image nudged elastic bands (NEBs) ran towards the likeliest neighbouring minima. A saddle was sought at each hump, and any that converged was relaxed down both sides, until saddles, or NEBs with no hump, joined the two ends, or a few rounds had run. The lowest hops found are given, with each sort of end in turn. Rates are from harmonic transition-state theory with quantum modes and no thermal expansion, times Skodje and Truhlar's tunnelling factor for a parabolic barrier. A prefactor is one saddle's rate divided by exp(−barrier/kT), so it includes the zero-point energy, which the barrier leaves out. Every method's rate has r²SCAN's prefactor, in which any other mode within 15 cm⁻¹ of zero counts as 15. The modes are the whole cell's, at the lower cutoff. Structures and charges are r²SCAN's. In, Ga and Zn count as bonded to O within 2.65, 2.35 and 2.5 Å, and to H within 2.45, 2.2 and 2.25. A bond to O is broken or made if it passes that by 0.15 Å on both sides. Coordinates are in Å from the O, the vacant site, the H or the middle of two H.", "film's_making": "The film is modelled by 7 cubic, periodic and stoichiometric cells of 174 atoms, with no surface and no hydrogen of their own. A learned potential cooled each from a melt, at 30 K/ps from 1,900 to 700 K, at no pressure. Most compositions were cooled more slowly, but those like this one then tend to crystallise. 1 more of this film's cells was dropped for beginning to crystallise. r²SCAN relaxed the cells to zero pressure, though a cube keeps a shear stress of about 1 GPa, and aged them: it put a vacancy (neutral, and +2) or a proton at each O, or a hydride beside each metal atom, relaxed, undid that and relaxed again, and kept any form that was over 0.04 eV lower with no O–O or metal–metal bond. A wider search can still find lower ones. A sputtered or ALD film isn't made so, and its structure may differ.", "known_errors": "At 34 sites r²SCAN's search was repeated with twice the effort and another seed. Of their 50 lowest barriers, 37 stayed within 0.05 eV. The rest moved by a median of 24%, and three several-fold, mostly as the defect began in another form. At the full cutoff and with opposite finite differences, 12 hops' r²SCAN prefactors moved by 0.08 of a decade (root mean square; 20%), but the harmonic approximation itself wasn't tested. Converged again in cells eight times as large, in r²SCAN at the lower cutoff, 61 barriers moved by 0.10 eV (root mean square; 12% of their mean), and most where the defect rearranges the film widely. Nine more had saddles whose filled level lay over r²SCAN's conduction edge or within 0.3 eV of it, and at least four of those ionised. Even with their electrons kept at the defect, the nine fell by 25% on average (17% in HSE06 at those structures), and two by over 75%. At the same structures, 31 r²SCAN barriers differed in VASP by 0.05 eV (root mean square; 6%). Against the RPA at the same structures, 36 barriers of defects with H were on average 12% lower in r²SCAN, and 7 to 8% in HSE06 and DD-PBE0, while HISS's scattered by 12%. For 24 of bare vacancies, the root mean square difference was 5% in HSE06 and DD-PBE0, 10% in r²SCAN and 14% in HISS. ", "lab_check": "We found no measurement of single hops in a film, or of H⁻'s, so only H⁺'s long-range diffusion was tested. For H⁺ in crystalline In₂O₃, HSE06's diffusivity at 450 °C was 6 times the measured one, within our bar of 30 times, but its activation energy was 44% (0.21 eV) too high, which misses our bar of 25%. In amorphous InGaZnO₄, HSE06's diffusivity (a geometric mean of eight cells) was off from four measured ones by a factor of 12 (from the logarithms' root mean square), within the bar of 30, being about 12 times too low at 100 °C and 19 times too high at 400. Its activation energy was 54% (0.44 eV) over the slope through those four, which misses the bar of 25%, and the other methods' were 46 to 68% over. The search was widened after the first comparison, in which HSE06 had a factor of 14 and 61%. The four are from one study, by way of a later paper's figure, of films rich in H whose ratio we took to be 1:1:1, and don't lie on one line: deuterium's slope up to 200 °C is 0.89 eV, and H's from 300 °C is 1.29. In crystalline ZnO, where we set no bar as measured slopes disagree, HSE06's diffusivity at 300 °C was about 85 times two measured ones, which traps may lower. Models of films' anneals and transistors' drift that were built on like calculations have missed their tests against measurements.", "cell": {"atoms": "In60 Zn12 O102", "side_Å": 13.24, "film's_density_g/cm³": 6.63}, "site": "cell 3, site 139, an O that was chosen at random, apart from its cell's others", "charges": [{"charge": "+1", "start": {"hydrogen_is": "a hydroxyl", "hydrogen": [{"nearest_O_Å": 0.971, "next_O_Å": 2.16, "between_those_O_Å": 2.8, "nearest_O's_metals": "In at 2.19 Å (5 O), In at 2.28 Å (6 O), In at 2.32 Å (6 O)", "Bader_charge_e": 0.58}]}, "search": "59 relaxations at neighbouring places, 92 NEBs and 96 saddles", "hops": [{"hop": "the proton moves to another O", "saddles_on_the_way": 1, "H_moves_Å": [1.86], "film's_change": {"furthest_move": "In by 0.63 Å", "move_over_0.5_Å": "1 In", "bonds_broken": "1 In–O", "bonds_made": "1 In–O"}, "saddle": {"its_unstable_mode_moves_most": "H", "hydrogen": [{"nearest_O_Å": 1.199, "next_O_Å": 1.26, "between_those_O_Å": 2.4, "nearest_O's_metals": "In at 2.16 Å (5 O), In at 2.16 Å (6 O), In at 2.40 Å (6 O)", "Bader_charge_e": 0.6}], "atoms_within_3.5_Å_of_the_moving_H_xyz": "H 0.00 0.00 0.00; O 0.19 0.11 -1.18; O -0.70 -0.06 1.04; In -1.72 1.29 -0.34; In 0.84 -1.92 -1.57; O -0.92 -2.62 -0.16; O 1.59 1.35 1.85; In -0.13 -2.29 1.76; O 2.64 -1.23 -0.34; Zn 2.62 -0.31 1.43; In -0.17 0.70 3.02; Zn 1.20 2.89 0.78; In 0.47 1.37 -2.91; O -0.72 3.25 0.11; O -1.74 1.56 -2.48; O -3.32 -0.06 -0.96; In -2.94 -1.86 0.00", "imaginary_wavenumber_cm⁻¹": 1043}, "end": {"hydrogen_is": "a hydroxyl", "hydrogen": [{"nearest_O_Å": 0.973, "next_O_Å": 2.03, "between_those_O_Å": 2.72, "nearest_O's_metals": "In at 2.15 Å (6 O), In at 2.22 Å (7 O)", "Bader_charge_e": 0.57}]}, "end_over_the_start_eV": {"r²SCAN": 0.0, "HSE06": -0.06, "DD-PBE0": -0.05, "HISS": -0.11, "HSE06, relaxed": -0.06}, "barrier_eV": {"r²SCAN": 0.49, "HSE06": 0.5, "DD-PBE0": 0.51, "HISS": 0.57, "HSE06, relaxed": 0.5}, "barrier's_range_across_methods": {"eV": 0.08, "percent_of_their_mean": 16}, "repeats": [{"method": "r²SCAN in VASP 6.6.1, with its usual PAW potentials (In_d, Ga_d, Zn, O and H), at 600 eV and at the same k-point and structures. Where a filled level lies within 0.5 eV of the conduction edge, the lower of a singlet and a triplet is taken. A charged cell's PBEsol start warns of BRMIX, as it begins from neutral atoms.", "barrier_eV": 0.46}], "zero-point_change_eV": -0.14, "rates": {"100 °C": {"prefactor_THz": 1600.0, "log10_of_the_rate_per_second": {"r²SCAN": 8.6, "HSE06": 8.4, "DD-PBE0": 8.3, "HISS": 7.5, "HSE06, relaxed": 8.4}, "range_in_decades": 1.1, "H's_rate_over_D's": 5.7}, "250 °C": {"prefactor_THz": 360.0, "log10_of_the_rate_per_second": {"r²SCAN": 9.9, "HSE06": 9.7, "DD-PBE0": 9.7, "HISS": 9.1, "HSE06, relaxed": 9.7}, "range_in_decades": 0.8, "H's_rate_over_D's": 3.3}, "400 °C": {"prefactor_THz": 170.0, "log10_of_the_rate_per_second": {"r²SCAN": 10.6, "HSE06": 10.5, "DD-PBE0": 10.4, "HISS": 10.0, "HSE06, relaxed": 10.5}, "range_in_decades": 0.6, "H's_rate_over_D's": 2.6}}}, {"hop": "the proton moves to another O", "saddles_on_the_way": 3, "at_the_highest": "H turns on its O", "H_moves_Å": [2.87], "film's_change": {"furthest_move": "Zn by 0.94 Å", "move_over_0.5_Å": "1 Zn and 2 O", "bonds_broken": "2 In–O and 2 Zn–O", "bonds_made": "1 Zn–O"}, "saddle": {"its_unstable_mode_moves_most": "H", "hydrogen": [{"nearest_O_Å": 0.964, "next_O_Å": 2.43, "between_those_O_Å": 2.66, "nearest_O's_metals": "Zn at 1.90 Å (4 O), Zn at 2.00 Å (4 O)", "Bader_charge_e": 0.52}], "atoms_within_3.5_Å_of_the_moving_H_xyz": "H 0.00 0.00 0.00; O 0.94 0.17 0.15; Zn 0.47 0.85 1.98; Zn 1.45 1.03 -1.46; In -1.66 -0.90 -1.48; O -0.30 -1.01 2.19; O -1.88 1.15 -1.09; Zn 0.43 -2.56 1.05; O -0.68 -2.74 -0.54; O -0.10 -0.60 -2.98; In -2.38 -0.99 1.97; O -0.57 2.51 2.19; O 0.45 2.19 -2.68", "imaginary_wavenumber_cm⁻¹": 364}, "end": {"hydrogen_is": "a hydroxyl", "hydrogen": [{"nearest_O_Å": 0.966, "next_O_Å": 2.15, "between_those_O_Å": 2.69, "nearest_O's_metals": "Zn at 1.92 Å (5 O), Zn at 2.02 Å (4 O), In at 2.62 Å (6 O)", "Bader_charge_e": 0.55}]}, "end_over_the_start_eV": {"r²SCAN": 0.64, "HSE06": 0.6, "DD-PBE0": 0.6, "HISS": 0.61, "HSE06, relaxed": 0.59}, "barrier_eV": {"r²SCAN": 0.85, "HSE06": 0.8, "DD-PBE0": 0.8, "HISS": 0.78, "HSE06, relaxed": 0.79}, "barrier's_range_across_methods": {"eV": 0.07, "percent_of_their_mean": 9}, "zero-point_change_eV": 0.01, "rates": {"100 °C": {"prefactor_THz": 4.4, "log10_of_the_rate_per_second": {"r²SCAN": 1.1, "HSE06": 1.9, "DD-PBE0": 1.9, "HISS": 2.1, "HSE06, relaxed": 2.0}, "range_in_decades": 0.9, "H's_rate_over_D's": 1.4}, "250 °C": {"prefactor_THz": 4.7, "log10_of_the_rate_per_second": {"r²SCAN": 4.5, "HSE06": 5.0, "DD-PBE0": 5.0, "HISS": 5.1, "HSE06, relaxed": 5.0}, "range_in_decades": 0.7, "H's_rate_over_D's": 1.3}, "400 °C": {"prefactor_THz": 4.9, "log10_of_the_rate_per_second": {"r²SCAN": 6.3, "HSE06": 6.7, "DD-PBE0": 6.7, "HISS": 6.8, "HSE06, relaxed": 6.8}, "range_in_decades": 0.5, "H's_rate_over_D's": 1.3}}}, {"hop": "the proton moves to another O", "saddles_on_the_way": 1, "H_moves_Å": [2.38], "film's_change": {"furthest_move": "O by 0.72 Å", "move_over_0.5_Å": "1 O", "bonds_broken": "1 In–O"}, "saddle": {"its_unstable_mode_moves_most": "H", "hydrogen": [{"nearest_O_Å": 1.228, "next_O_Å": 1.25, "between_those_O_Å": 2.41, "nearest_O's_metals": "Zn at 2.06 Å (4 O), In at 2.21 Å (5 O), In at 2.36 Å (5 O), In at 2.57 Å (7 O)", "Bader_charge_e": 0.6}], "atoms_within_3.5_Å_of_the_moving_H_xyz": "H 0.00 0.00 0.00; O 0.87 0.31 -0.81; O -1.15 -0.37 0.32; In -1.35 0.76 -1.49; Zn 2.09 -1.02 0.18; O 0.99 -1.93 1.44; In -0.79 -2.54 0.21; O 0.59 -2.42 -1.52; O 0.46 3.04 1.05; In 2.71 1.50 -1.04; Zn -0.35 2.17 2.53; In -3.02 0.43 1.43; In 1.05 -0.93 -3.06; O -1.06 -0.17 -3.29; O 3.38 0.42 0.74", "imaginary_wavenumber_cm⁻¹": 1175}, "end": {"hydrogen_is": "a hydroxyl", "hydrogen": [{"nearest_O_Å": 1.004, "next_O_Å": 1.7, "between_those_O_Å": 2.68, "nearest_O's_metals": "Zn at 2.10 Å (5 O), In at 2.21 Å (6 O), In at 2.29 Å (5 O)", "Bader_charge_e": 0.61}]}, "end_over_the_start_eV": {"r²SCAN": 0.23, "HSE06": 0.25, "DD-PBE0": 0.25, "HISS": 0.32, "HSE06, relaxed": 0.24}, "barrier_eV": {"r²SCAN": 0.85, "HSE06": 0.91, "DD-PBE0": 0.92, "HISS": 1.02, "HSE06, relaxed": 0.91}, "barrier's_range_across_methods": {"eV": 0.16, "percent_of_their_mean": 18}, "zero-point_change_eV": -0.14, "rates": {"100 °C": {"prefactor_THz": 4200.0, "log10_of_the_rate_per_second": {"r²SCAN": 4.1, "HSE06": 3.3, "DD-PBE0": 3.3, "HISS": 1.9, "HSE06, relaxed": 3.3}, "range_in_decades": 2.2, "H's_rate_over_D's": 6.6}, "250 °C": {"prefactor_THz": 830.0, "log10_of_the_rate_per_second": {"r²SCAN": 6.7, "HSE06": 6.1, "DD-PBE0": 6.1, "HISS": 5.1, "HSE06, relaxed": 6.1}, "range_in_decades": 1.6, "H's_rate_over_D's": 3.5}, "400 °C": {"prefactor_THz": 390.0, "log10_of_the_rate_per_second": {"r²SCAN": 8.2, "HSE06": 7.8, "DD-PBE0": 7.7, "HISS": 7.0, "HSE06, relaxed": 7.8}, "range_in_decades": 1.2, "H's_rate_over_D's": 2.6}}}], "notes": ["The search ended while the defect was still finding lower forms, so few of this one's hops were tried."]}, {"charge": "−1", "start": {"hydrogen_is": "H on metal", "hydrogen": [{"nearest_O_Å": 2.409, "its_metals": "In at 1.89 Å (4 O), In at 1.98 Å (6 O)", "Bader_charge_e": -0.42}]}, "search": "82 relaxations at neighbouring places, 30 NEBs and 32 saddles", "ionising": "It can give electrons to the conduction band, as it becomes a hydroxyl. In r²SCAN the lowest such way found has its top 0.67 eV over the start. That is only an upper bound, and has no rate, since the band lies well over its true edge at this k-point.", "hops": [{"hop": "H moves among the metals", "saddles_on_the_way": 1, "H_moves_Å": [2.34], "film's_change": {"furthest_move": "O by 1.02 Å", "move_over_0.5_Å": "2 O and 2 In", "bonds_broken": "5 In–O", "bonds_made": "3 In–O"}, "saddle": {"its_unstable_mode_moves_most": "H", "hydrogen": [{"nearest_O_Å": 2.182, "its_metals": "In at 1.76 Å (5 O), In at 2.44 Å (6 O)", "Bader_charge_e": -0.34}], "atoms_within_3.5_Å_of_the_moving_H_xyz": "H 0.00 0.00 0.00; In 0.84 1.33 -0.78; O -0.66 -0.66 1.97; Zn -1.93 -1.36 0.60; In 1.33 0.07 2.05; O 0.48 0.02 -2.42; O 0.32 1.94 1.61; O 2.84 0.10 0.44; Zn -1.57 1.43 2.03; Zn -0.94 -1.31 -2.56; O -1.87 -2.27 -1.20; O -3.00 0.23 1.08", "imaginary_wavenumber_cm⁻¹": 130}, "end": {"hydrogen_is": "H on metal", "hydrogen": [{"nearest_O_Å": 2.467, "its_metals": "In at 1.79 Å (4 O), Zn at 2.24 Å (4 O)", "Bader_charge_e": -0.41}]}, "end_over_the_start_eV": {"r²SCAN": -0.11, "HSE06": -0.18, "DD-PBE0": -0.18, "HISS": -0.3, "HSE06, relaxed": -0.24}, "barrier_eV": {"r²SCAN": 0.21, "HSE06": 0.25, "DD-PBE0": 0.24, "HISS": 0.28}, "barrier's_range_across_methods": {"eV": 0.08, "percent_of_their_mean": 33}, "repeats": [{"method": "r²SCAN in VASP 6.6.1, with its usual PAW potentials (In_d, Ga_d, Zn, O and H), at 600 eV and at the same k-point and structures. Where a filled level lies within 0.5 eV of the conduction edge, the lower of a singlet and a triplet is taken. A charged cell's PBEsol start warns of BRMIX, as it begins from neutral atoms.", "barrier_eV": 0.19}], "zero-point_change_eV": -0.04, "rates": {"100 °C": {"prefactor_THz": 12.0, "log10_of_the_rate_per_second": {"r²SCAN": 10.3, "HSE06": 9.7, "DD-PBE0": 9.8, "HISS": 9.2}, "range_in_decades": 1.1, "H's_rate_over_D's": 1.2}, "250 °C": {"prefactor_THz": 11.0, "log10_of_the_rate_per_second": {"r²SCAN": 11.1, "HSE06": 10.7, "DD-PBE0": 10.7, "HISS": 10.3}, "range_in_decades": 0.8, "H's_rate_over_D's": 1.2}, "400 °C": {"prefactor_THz": 10.0, "log10_of_the_rate_per_second": {"r²SCAN": 11.5, "HSE06": 11.2, "DD-PBE0": 11.2, "HISS": 10.9}, "range_in_decades": 0.6, "H's_rate_over_D's": 1.1}}, "notes": ["At the saddle, a run in relaxed HSE06 failed."]}, {"hop": "from H on metal to a hydroxyl", "saddles_on_the_way": 1, "H_moves_Å": [1.77], "film's_change": {"furthest_move": "O by 0.45 Å", "bonds_broken": "1 In–O"}, "saddle": {"its_unstable_mode_moves_most": "H", "hydrogen": [{"nearest_O_Å": 1.465, "its_metals": "In at 1.91 Å (5 O), In at 1.99 Å (4 O)", "Bader_charge_e": -0.15}], "atoms_within_3.5_Å_of_the_moving_H_xyz": "H 0.00 0.00 0.00; O 1.44 -0.21 -0.20; In -0.83 -0.11 1.72; In -1.16 1.27 -1.01; O 0.67 0.91 -2.32; In 1.19 -1.14 -2.10; O -1.90 1.76 1.12; O 1.24 0.20 2.60; In 2.11 1.81 -0.88; O 0.51 -2.85 -1.10; O 0.66 3.08 0.00; In 2.88 -0.41 1.24; O -0.06 -2.34 2.15; O -2.15 0.07 -2.37; O -2.78 -0.88 1.52", "imaginary_wavenumber_cm⁻¹": 1055}, "end": {"hydrogen_is": "a hydroxyl", "hydrogen": [{"nearest_O_Å": 0.985, "next_O_Å": 2.62, "between_those_O_Å": 2.52, "nearest_O's_metals": "In at 2.10 Å (5 O), In at 2.18 Å (5 O), In at 2.38 Å (6 O)", "Bader_charge_e": 0.44}], "trapped_electrons": {"of_the_highest_filled_level": "In with 5 O has 9% (and gains 0.43 e), In with 4 O has 8% (and gains 0.33 e)", "closest_of_those_metals": "In–In at 3.05 Å, against 3.15 in the perfect film"}}, "end_over_the_start_eV": {"r²SCAN": -0.01, "HSE06": 0.04, "DD-PBE0": 0.08, "HISS": 0.33}, "barrier_eV": {"r²SCAN": 0.62, "HSE06": 0.65, "DD-PBE0": 0.66, "HISS": 0.77, "HSE06, relaxed": 0.64}, "barrier's_range_across_methods": {"eV": 0.15, "percent_of_their_mean": 22}, "zero-point_change_eV": -0.05, "rates": {"100 °C": {"prefactor_THz": 19.0, "log10_of_the_rate_per_second": {"HSE06": 4.6, "DD-PBE0": 4.4, "HISS": 2.9, "HSE06, relaxed": 4.7}, "range_in_decades": 1.8, "H's_rate_over_D's": 2.6}, "250 °C": {"prefactor_THz": 9.4, "log10_of_the_rate_per_second": {"HSE06": 6.8, "DD-PBE0": 6.7, "HISS": 5.6, "HSE06, relaxed": 6.8}, "range_in_decades": 1.3, "H's_rate_over_D's": 1.9}, "400 °C": {"prefactor_THz": 7.2, "log10_of_the_rate_per_second": {"HSE06": 8.0, "DD-PBE0": 8.0, "HISS": 7.1, "HSE06, relaxed": 8.1}, "range_in_decades": 1.0, "H's_rate_over_D's": 1.6}}, "notes": ["At the saddle, in r²SCAN, the highest filled level lies over the conduction edge or within 0.3 eV of it, so in a larger cell the band may take its electrons.", "At the end, in r²SCAN, HSE06 and HISS, the highest filled level lies over the conduction edge or within 0.3 eV of it, so in a larger cell the band may take its electrons.", "At the end, relaxing in HSE06 led to another structure, with a move of 0.5 Å, so that has no value."]}]}], "note_on_the_runs": "A run of rough relaxations has up to four, with the time of all and the steps of the longest.", "run_times": ["rough r²SCAN relaxations of a search, in our DFT code, 12 runs (175 atoms): 162 to 721 s each on 8 vCPUs (AMD EPYC, Intel Xeon).", "rough r²SCAN bands, with their saddles and descents, in our DFT code, 91 runs (175 atoms): 95 to 3,464 s each on 8 vCPUs (AMD EPYC, Intel Xeon).", "rough r²SCAN bands, with their saddles and descents, in our DFT code, 31 runs (175 atoms): 221 to 4,131 s each on 4 vCPUs (AMD EPYC, Intel Xeon).", "rough r²SCAN relaxations of a search, in our DFT code, 28 runs (175 atoms): 150 to 2,018 s each on 4 vCPUs (AMD EPYC, AMD EPYC 9755, Intel Xeon).", "r²SCAN saddle search and single point, in our DFT code, 6 runs (175 atoms): 232 to 460 s each on 8 vCPUs (AMD EPYC, Intel Xeon).", "single points in HSE06, DD-PBE0, HISS, with the search for lower states, in our DFT code, 10 runs (175 atoms): 42 to 118 s each on one H100.", "HSE06 saddle search and single point, in our DFT code, 4 runs (175 atoms): 34 to 46 s each on one H100.", "r²SCAN relaxation and single point, in our DFT code, 5 runs (175 atoms): 172 to 409 s each on 8 vCPUs (AMD EPYC, Intel Xeon).", "HSE06 relaxation and single point, in our DFT code, 5 runs (175 atoms): 26 to 32 s each on one H100.", "the whole cell's rough r²SCAN force constants, by finite differences, in our DFT code, 8 runs (175 atoms): 211 to 251 s each on one H100.", "single points in r²SCAN, HSE06, DD-PBE0, HISS, with the search for lower states, in our DFT code, 2 runs (175 atoms): 48 to 52 s each on one H100."]}